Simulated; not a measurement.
{"formula": "PdSbSe", "space_group": "P2_13", "property": "band gap", "method": {"name": "HSE06, without phonons or spin–orbit coupling, but for the values that name the coupling", "program": "dft", "known_error": "In our tests HSE06 closed several narrow gaps, of up to 0.3 eV, and an optical one of 0.75 eV. A zero can also be false where the real crystal has a lower symmetry."}, "notes": ["The calculation keeps the crystal's symmetry, so it could miss a gap that needs orbitals or charges to order, or atoms to pair."], "values": {"band_gap_eV": 0.0, "band_gap_with_spin_orbit_eV": 0.0}, "measured": ["Measured on PdSbSe (phase not stated): band gap 0 eV (a metal, no gap)."], "structure": {"cell": {"a": 6.389}, "sites": [["Pd", "4a", 0.2515, 0.2515, 0.2515], ["Sb", "4a", 0.6283, 0.6283, 0.6283], ["Se", "4a", 0.8675, 0.8675, 0.8675]], "relaxed_in": "r²SCAN", "starting_structure": "a measured one from the Crystallography Open Database"}, "ground_state": {"method": "r²SCAN", "program": "dft", "energy_above_hull_meV_per_atom": 0, "band_gap_eV": 0.0, "band_gap_with_spin_orbit_eV": 0.0, "magnetic_order": "none"}, "notes_on_the_results": {"notes": ["When HSE06 is made self-consistent with spin–orbit coupling, there is still no gap."]}, "run_times": {"this_property": ["HSE06 single point with band energies (12 atoms, 54 k-points, bands at 2 k-points): 50 s on 16 vCPUs (AMD EPYC).", "HSE06 single point (12 atoms, 54 k-points): 42 s on 16 vCPUs (AMD EPYC).", "r²SCAN+SOC single point with band energies (12 atoms, 108 k-points, with a search for the band edges over many further k-points): 37 s on 16 vCPUs (AMD EPYC).", "HSE06+SOC single point with band energies (12 atoms, 54 k-points, bands at 1 k-point): 3.6 min on 32 vCPUs (AMD EPYC).", "Together these used 2.5 vCPU-hours."]}}